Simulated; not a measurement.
{"formula": "K3Ce3MnS8", "space_group": "R-3m", "property": "band gap", "method": {"name": "HSE06, without phonons or spin–orbit coupling", "program": "dft", "known_error": "In our tests on 44 magnetic insulators of 3d metals, HSE06 missed the measured gap, mostly an edge of absorption, by 0.7 eV on average, and was usually too wide."}, "notes": ["The least direct gap is taken within one spin.", "HSE06 can hold up moments and open a false gap in a compound that is really a metal, as many with one d electron or a mixed valence are.", "Coordinates of k are in the reciprocal axes of the conventional cell.", "The remaining notes are on the crystal's structure and ground state.", "r²SCAN leaves the 4f electron of trivalent Ce at the Fermi level, which can make an insulator a metal. A partly filled 4f shell has several states in r²SCAN, and a calculation can end in one that is up to 0.1 eV per atom above the lowest.", "Without a U, r²SCAN+rVV10 can turn an insulating sulfide or selenide with moments into a metal, as r²SCAN did GaV₄S₈ in our tests, though most such metals had no gap in HSE06 either.", "r²SCAN+rVV10 can give a metal moments that are too large, or that the real one lacks, and can choose the wrong order."], "caution": "The crystal's structure or ground state is in some doubt; see the notes after the results.", "structure": {"cell": {"a": 8.059, "c": 21.978}, "sites": [["K", "9d", 0.5, 0, 0.5], ["Ce", "9e", 0.5, 0, 0], ["Mn", "3a", 0, 0, 0], ["S", "6c", 0, 0, 0.2634], ["S", "18h", 0.1621, 0.8379, 0.0646]], "relaxed_in": "r²SCAN+rVV10", "starting_structure": "a calculated one from the Alexandria database"}, "values": {"band_gap_eV": 0.91, "gap_type": "indirect", "valence_top_at": "Γ", "conduction_bottom_at": "zone-boundary point k = (0.5, 0, 0.5)", "least_direct_gap_eV": 1.01, "least_direct_gap_at": "zone-boundary point k = (0.5, 0, 0.5)"}, "ground_state": {"method": "r²SCAN+rVV10", "program": "dft", "energy_above_hull_meV_per_atom": 69, "band_gap_eV": 0.0, "magnetic_order": "ferromagnetic", "kind_of_order_is_decided_in_this_method": false}, "notes_on_the_results": {"notes": ["Both edges belong to the majority spin.", "The structure was relaxed as a metal's, since r²SCAN+rVV10 leaves it no gap.", "The remaining notes are on the crystal's structure and ground state.", "The magnetic order is undecided, since the runs disagree on how the lowest states rank.", "The ground state's Fermi level lies less than 0.1 eV below a gap of about 0.4 eV, with 2 holes between them for every 15 atoms."]}, "run_times": {"this_property": ["HSE06 single point with band energies (15 atoms, 36 k-points, bands at 8 k-points, spin-polarised): 41 min on 16 vCPUs (Intel Xeon).", "HSE06 single point with band energies (15 atoms, 36 k-points, bands at 8 k-points, spin-polarised): 23 min on 32 vCPUs (Intel Xeon).", "PBEsol+U single point, 2 runs (15 atoms, 9 k-points, spin-polarised): 31 s to 6.0 min each on 4 vCPUs (Intel Xeon).", "PBEsol+U search for the lowest filling of the orbitals (15 atoms, 9 k-points, spin-polarised, light settings): 74 s on 4 vCPUs (Intel Xeon).", "Together these used 23 vCPU-hours."]}}